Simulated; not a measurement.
{"formula": "HfCrSi", "space_group": "P-62m", "property": "electric field gradients and quadrupole couplings", "method": {"name": "r²SCAN", "program": "dft", "known_error": "In our tests on 74 crystals, none a known magnet or with a U, 83 quadrupole couplings lay typically 10% from the measured ones, but small ones can be far off, and in four salts with nearly degenerate d orbitals Fe's Mössbauer splittings were mostly 1.6 to 3 times too large."}, "notes": ["The gradients are for atoms at rest. Vzz is the tensor's principal value of largest size. A coupling is the size of eQVzz/h, for the isotope's tabulated quadrupole moment Q (Stone, IAEA, INDC(NDS)-0833, 2021). A site's number counts its element's sites in the structure's order.", "Spin–orbit coupling is left out, which can move the gradients at and beside Hf. In our tests it moved some heavy elements' by next to nothing, and Bi's in Bi₂Se₃ by over half.", "The gradients are those of the magnetic state, whose order, uneven filling of the orbitals or slight distortion can give a site a gradient or an asymmetry that the structure's symmetry forbids. Where it makes a site's atoms differ, the largest is given. An NQR line leaves out the hyperfine field of that order, which would split it.", "The remaining notes are on the crystal's structure and ground state.", "r²SCAN puts the magnetic metals Cr, Fe and Co too low in energy beside many of their compounds, so one that has been made can seem unstable, most of all where that element is among its competing phases.", "r²SCAN can give a metal moments that are too large, or that the real one lacks, and can choose the wrong order."], "caution": "Some of these results are doubtful; see the notes after them.", "structure": {"cell": {"a": 6.691, "c": 3.614}, "sites": [["Hf", "3f", 0.4099, 0, 0], ["Cr", "3g", 0.7564, 0, 0.5], ["Si", "1a", 0, 0, 0], ["Si", "2d", "1/3", "2/3", 0.5]], "relaxed_in": "r²SCAN", "starting_structure": "a calculated one from the Open Quantum Materials Database"}, "values": {"sites": {"Hf": {"Vzz_1e21_V_per_m2": -5.76, "asymmetry": 0.09, "isotope": "177Hf", "quadrupole_coupling_size_MHz": 470, "highest_NQR_line_MHz": 101}, "Cr": {"Vzz_1e21_V_per_m2": 2.03, "asymmetry": 0.31, "Vzz_axis": "along c", "isotope": "53Cr", "quadrupole_coupling_size_MHz": 7.35, "highest_NQR_line_MHz": 3.73}, "Si1": {"Vzz_1e21_V_per_m2": -1.35, "asymmetry": 0.0}, "Si2": {"Vzz_1e21_V_per_m2": 0.18, "asymmetry": 0.0}}}, "ground_state": {"method": "r²SCAN", "program": "dft", "energy_above_hull_meV_per_atom": 22, "magnetic_order": "ferromagnetic"}, "notes_on_the_results": {"notes": ["By Löwdin's projections, Cr's d orbitals hold 5.16 electrons, and dxy + dx²−y² − (dxz + dyz)/2 − dz² is −0.08, with z along the axis of Vzz. These counts move charge from anions to cations, so they compare only between sites with like neighbours, and to about 0.03 electron. A positive imbalance makes Vzz more positive, but uneven p orbitals, which aren't counted, often outweigh it.", "At Hf, Si1 and Si2, a coarser mesh of k-points may change the gradient by up to a quarter, or by 0.04 × 10²¹ V/m² where it is small.", "The remaining notes are on the crystal's structure and ground state.", "The crystal lies 22 meV per atom above another structure of this formula, one built by analogy with a form of HfVSi, in space group P4/nmm.", "Another structure of this formula, one from the Materials Project in space group Pnma, lies 11 meV per atom below the crystal."]}, "run_times": {"this_property": ["r²SCAN single point with electric field gradients, 2 runs (9 atoms, spin-polarised): 1.8 min (1,800 k-points) and 3.4 min (3,312 k-points) on 16 vCPUs (Intel Xeon).", "r²SCAN single point (9 atoms, 896 k-points, spin-polarised): 1.9 min on 4 vCPUs (AMD EPYC).", "Together these used 90 vCPU-minutes."]}}